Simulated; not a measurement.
{"property": "segregation of a dopant, solute or vacancy to a planar fault", "host": "Zr", "host_structure": "hcp", "fault": "I2 stacking fault on (0 0 0 1)", "guest": "Fe on a site of Zr", "series": ["Guests on sites of Zr at the I2 stacking fault on (0 0 0 1) in hcp Zr"], "definition": "A segregation energy is that of the cell with the guest at a site, less that with it at the reference, 11.6 Å from the fault's middle. A negative one means that the fault binds the guest.", "method": "r²SCAN, with plane waves and PAW, in a fixed periodic cell of 120 sites, in which the faults lie 26 Å apart and the guest 11.2 Å from its images. The learned potential PET-MAD, which knows no charge, relaxed 12 starts, with the guest or its neighbours pushed off each site. r²SCAN relaxed every atom, from each ideal site and from a form off it, keeping each start's symmetry. The plane waves faded out smoothly about a cutoff of 510 eV, with Gaussian smearing of 0.2 eV, and energies are taken to zero width. It was relaxed on 3×3×1 k-points, and its energy is on 6×6×2. The DFT code's search for lower electronic states ran on each final structure, on the coarser mesh, and included magnetic ones. PBEsol and RPBE repeated the main sites as single points on r²SCAN's structures, at 390 and 390 eV. The structures were scaled by 0.986 for PBEsol and 1.007 for RPBE, which brings the pure host to that functional's own volume. There is no spin–orbit coupling, and no vibration or temperature. Neighbours are listed out to 3.89 Å, or to 1.22 times the nearest one's distance if that is more.", "known_errors": "No segregation energy has been checked directly. The changes that they imply in an intrinsic fault's energy missed their check against four measured alloys of Cu and Ag, with 5 to 10% of solute: all fell, as measured, but the median error was 75% (8 mJ/m²), and the three of Cu fell too far. Wider or longer cells, or denser k-meshes, moved the energies of ten substitutional solutes in nonmagnetic elemental metals by 0.005 eV (5%) on average, and at most by 0.02. Larger cells weren't tried in compounds. A search with three times the starts and no symmetry changed one of 13 cases drawn at random, none of them an interstitial, by over 0.01 eV. That was Ni in TiN, by 0.06, which can leave its site in several directions. A metal's expansion is an estimate, corrected by the finer mesh's stress and a guessed stiffness, and can differ by 0.05 Å from its relaxed structure's.", "segregation_energy_on_the_site_nearest_the_fault's_middle_eV": {"r2SCAN": -0.102, "PBEsol": -0.056, "RPBE": -0.08}, "agreement": "The methods agree on the sign. They span 0.046, or 58% of their mean size.", "lowest_site_near_the_fault": {"height_ang": -3.88, "segregation_energy_eV": {"r2SCAN": -0.126, "PBEsol": -0.111, "RPBE": -0.108}}, "sites": [{"height_ang": -1.29, "segregation_energy_eV": {"r2SCAN": -0.102, "PBEsol": -0.056, "RPBE": -0.08}, "r2SCAN": {"without_the_guest": {"stacking": "cubic", "neighbours_ang": "6 Zr at 3.195, 6 Zr at 3.245"}, "neighbours_ang": "5 Zr at 3.114, 1 Zr at 3.141, 2 Zr at 3.168, 2 Zr at 3.173, 2 Zr at 3.181", "move_off_the_site_ang": 0.01, "moment_muB": 3.14, "segregation_on_the_coarser_mesh_eV": -0.133}}, {"height_ang": -3.88, "segregation_energy_eV": {"r2SCAN": -0.126, "PBEsol": -0.111, "RPBE": -0.108}, "r2SCAN": {"without_the_guest": {"stacking": "hexagonal", "neighbours_ang": "6 Zr at 3.195, 6 Zr at 3.245"}, "neighbours_ang": "3 Zr at 3.097, 3 Zr at 3.116, 2 Zr at 3.183, 4 Zr at 3.193", "move_off_the_site_ang": 0.01, "moment_muB": 3.16, "segregation_on_the_coarser_mesh_eV": -0.148}}, {"height_ang": -9.04, "segregation_energy_eV": {"r2SCAN": 0.008}, "r2SCAN": {"without_the_guest": {"stacking": "hexagonal", "neighbours_ang": "6 Zr at 3.185, 6 Zr at 3.245"}, "neighbours_ang": "5 Zr at 3.103, 1 Zr at 3.107, 6 Zr at 3.181", "move_off_the_site_ang": 0.01, "moment_muB": 3.18, "segregation_on_the_coarser_mesh_eV": 0.004}}, {"height_ang": -11.62, "role": "the reference", "stands_at_eV": 0.0, "r2SCAN": {"without_the_guest": {"stacking": "hexagonal", "neighbours_ang": "6 Zr at 3.187, 6 Zr at 3.245"}, "neighbours_ang": "6 Zr at 3.108, 6 Zr at 3.180", "move_off_the_site_ang": 0.0, "moment_muB": 3.18}}], "change_in_the_fault's_energy_for_each_percent_of_those_sites_mJ_per_m2": {"about": "It's an estimate for dilute guests spread at random, with no segregation. One part sums the energies on the 4 atomic planes of Zr nearest the fault, and is uncertain by about 0.6, from the reference alone. The other is from the clean fault's energies in the DFT code under biaxial strains of ±2%, as each per cent changes the lattice by −0.156%, taken as alike along all axes.", "r2SCAN": -9.3, "its_parts": {"from_the_sites": -8.0, "from_the_lattice": -1.3}}, "relaxation_volume_at_the_reference_from_the_cell's_pressure_r2SCAN_ang3": -11.0, "clean_fault_r2SCAN": {"energy_mJ_per_m2": 286, "expansion_along_the_normal_ang": 0.04, "volume_for_each_site_ang3": 23.54}, "perfect_crystal_r2SCAN": {"space_group": "P6_3/mmc (194)", "unstrained_cell_to_which_the_indices_refer": {"a_ang": 3.245, "b_ang": 3.245, "c_ang": 5.155, "alpha": 90.0, "beta": 90.0, "gamma": 120.0}, "bulk_modulus_at_fixed_shape_and_sites_GPa": 95}, "structures_r2SCAN": {"about": "The atoms are those nearest the guest, in Å from it, with z along the fault's normal.", "cell_ang": [[9.734, -5.62, 0.0], [0.0, 11.24, 0.0], [-1.622, -0.937, 25.819]], "at_a_height_of_-1.29_ang": ["Fe 0.000 0.000 0.000", "Zr -0.001 1.799 -2.539", "Zr 1.558 -0.901 -2.539", "Zr -1.559 -0.901 -2.541", "Zr 0.013 -1.826 2.524", "Zr -1.575 0.924 2.524", "Zr 1.607 0.927 2.534", "Zr 1.580 2.745 -0.010", "Zr 3.168 -0.005 -0.010", "Zr -1.589 -2.746 -0.010", "Zr -3.173 -0.004 -0.010", "Zr 1.591 -2.754 -0.011", "Zr -1.590 2.755 -0.011", "Zr -3.258 -1.881 2.594", "Zr 3.268 1.887 -2.603", "Zr 0.000 -3.775 -2.605", "Zr -3.269 1.886 -2.606", "Zr 0.014 3.784 2.593", "Zr 3.284 -1.881 2.593", "Zr 0.003 0.001 -5.144", "Zr -1.604 -0.926 5.145", "Zr 1.630 -0.928 5.146", "Zr 0.012 1.875 5.146", "Zr -4.836 0.928 2.564", "Zr -1.614 -4.652 2.564", "Zr 1.643 -4.652 2.567", "Zr -3.208 3.749 2.567", "Zr 1.608 4.664 -2.575", "Zr 4.844 -0.940 -2.575", "Zr 3.236 -3.727 -2.576"], "at_the_reference": ["Fe 0.000 0.000 0.000", "Zr 1.573 -0.908 2.520", "Zr 0.000 1.816 2.520", "Zr 1.572 -0.907 -2.523", "Zr 0.001 1.815 -2.523", "Zr -1.575 -0.909 2.522", "Zr -1.572 -0.908 -2.524", "Zr -1.560 -2.769 -0.003", "Zr -3.178 0.033 -0.003", "Zr 1.618 2.737 -0.003", "Zr 3.180 0.033 -0.003", "Zr 1.563 -2.771 -0.003", "Zr -1.618 2.739 -0.003", "Zr 3.266 1.886 2.583", "Zr -0.001 -3.771 2.582", "Zr -3.267 1.885 2.582", "Zr 0.001 -3.771 -2.585", "Zr -3.266 1.886 -2.585", "Zr 3.267 1.886 -2.585", "Zr -0.002 -0.001 5.099", "Zr 0.002 0.001 -5.110", "Zr -4.842 -0.924 2.559", "Zr -3.222 -3.731 2.559", "Zr 3.220 -3.732 2.561", "Zr -1.622 4.654 2.561", "Zr 3.221 -3.731 -2.562", "Zr 4.841 -0.924 -2.562", "Zr -1.621 4.655 -2.562", "Zr 1.620 4.655 -2.562", "Zr -4.853 -2.802 -0.003"]}, "run_times": ["r²SCAN relaxation of the perfect crystal, in the DFT code (2 atoms): 15 s on 8 vCPUs (AMD EPYC).", "r²SCAN relaxation of a fault, with single points of it and of the perfect crystal, in the DFT code (10 atoms): 122 s on 16 vCPUs (AMD EPYC).", "a search of a guest's sites and forms on the learned potential PET-MAD (120 atoms): 73 s on 16 vCPUs (AMD EPYC).", "r²SCAN runs of the wide cell without a guest, in the DFT code, 2 runs (120 atoms): 317 to 400 s each on 16 vCPUs (AMD EPYC 9755, Intel Xeon).", "r²SCAN relaxation and single point of a guest at one site, in the DFT code (120 atoms): 1,373 s on 32 vCPUs (Intel Xeon).", "r²SCAN relaxation and single point of a guest at one site, in the DFT code, 7 runs (120 atoms): 77 to 121 s each on one H100.", "PBEsol search for the perfect crystal's volume, in the DFT code (2 atoms): 27 s on 8 vCPUs (Intel Xeon).", "PBEsol single points on r²SCAN's structures, in the DFT code (120 atoms): 1,492 s on 16 vCPUs (Intel Xeon).", "PBEsol single points on r²SCAN's structures, in the DFT code, 2 runs (120 atoms): 35 to 36 s each on one H100.", "RPBE search for the perfect crystal's volume, in the DFT code (2 atoms): 25 s on 8 vCPUs (Intel Xeon).", "RPBE single points on r²SCAN's structures, in the DFT code (120 atoms): 1,767 s on 16 vCPUs (Intel Xeon).", "RPBE single points on r²SCAN's structures, in the DFT code, 2 runs (120 atoms): 38 s each on one H100."]}